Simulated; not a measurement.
{"material": "V₃Pt on N-terminated diamond(001)", "family": "contacts to diamond", "design": {"semiconductor": "diamond", "face": "(001)", "contact": "V3Pt", "termination": "N"}, "name": "V₃Pt on N-terminated diamond(001)", "semiconductor": "diamond", "semiconductor_face": "(001)", "contact": "V3Pt", "contact_structure": "relaxed from COD 1538794", "contact_space_group": "Pm-3n", "spin": "none, so any magnetic order is left out", "terminating_element": "N", "segregated_element": null, "method": "Periodic cells of alternating semiconductor and contact, each with two interfaces and its own orientation of the contact, which takes the strain. The learned potential PET-MAD chose each cell's endings and arrangement. Our DFT code then relaxed all but the semiconductor's middle in r²SCAN (PAW, 480 eV). A barrier joins r²SCAN's Fermi level to the bulk's HSE06 band edges through the electrostatic potential in that middle, with spin–orbit coupling in the valence edge. It and the interface energy are means of the cell's two interfaces. The interface energy is against the bulk semiconductor and the strained contact, whose strain energy is the learned potential's, at the chemical potentials given, which are in the middle of any range that is left free, and against the pure element for any added atoms. That with no reservoir has each cell at the potentials that favour it least, of those that the two crystals allow. A relaxation has settled once its forces are under 0.12 eV/Å and the next step promises under 0.03 eV, or once they are under 0.35 eV/Å and two steps have gained under 0.03 eV.", "check_against_measurements": {"summary": "This method failed its comparison with measurements on such contacts. Against published hole barriers of 38 contacts on bare or terminated diamond, it was 0.62 eV off (root mean square), and 0.31 eV too high on average. The difference between two contacts or terminations was 0.66 eV off, which ties with the 0.67 eV of predicting none. Compounds and interface energies are unchecked. That comparison came before terminated faces were made to keep their order, and a rerun of most of those cases was no better. The calculated gap is 5.30 eV, against a measured 5.47 (as quoted by Baumann and Nemanich, Journal of Applied Physics 83, 2072, 1998). So these values are this method's, and aren't known to be a real contact's.", "properties": {}}, "notes": ["with one cell, the barrier is that of the arrangement found, and another search could give a different one", "every interface is clean and at 0 K; the search lets the outer 3 to 4 Å of each crystal mix, which for a reactive metal can take up most or all of the contact, as that may be only 11 Å thick", "the search is short and can miss the lowest arrangement, and the barriers have no image lowering or band bending", "the k-mesh is shifted to leave out the zone's centre, so states at a band's very edge aren't sampled; a negative barrier means that the Fermi level lies in the band, and its size is rough", "VASP supplied the band edges' small steps from the k-mesh to the true extrema, and the spin–orbit shift", "each face has one terminating atom for each of its outer atoms, and the search favoured arrangements that keep that layer on it under the contact"], "electron_barrier_eV": 2.96, "hole_barrier_eV": 2.34, "hse06_band_gap_eV": 5.3, "interface_energy_J_per_m2": 1.82, "interface_energy_with_no_reservoir_J_per_m2": 1.92, "values_are": "means over the cells", "cells_without_a_result": 0, "barrier_standard_error_eV": 0.17, "barrier_standard_error_is": "from the 0.17 eV by which such a contact's cells usually scatter", "chemical_potentials_against_the_elements_eV": {"C": 0.0, "V": -0.32, "Pt": -0.97}, "cells": [{"contact_face": "(100)", "contact_strains_percent": [5.3, 5.3], "area_angstrom2": 25.4, "formula": "C72N8Pt5V16", "electron_barrier_eV": 2.96, "hole_barrier_eV": 2.34, "interface_energy_J_per_m2": 1.82, "k_mesh": [6, 6, 1], "largest_force_eV_per_angstrom": 0.29, "relaxation_settled": true, "thickest_mixed_layer_angstrom": 0.0, "contact_atoms": 21, "contact_atoms_over_3.6_angstrom_from_the_semiconductors": 13, "structure_from_the_learned_potential": {"lattice_angstrom": [[5.035, 0.0, 0.0], [0.0, 5.035, 0.0], [-2.513, 1.28, 30.099]], "species": ["V", "Pt", "V", "V", "V", "N", "N", "N", "N", "C", "C", "C", "C", "C", "C", "C", "C", "C", "C", "C", "C", "C", "C", "C", "C", "C", "C", "C", "C", "C", "C", "C", "C", "C", "C", "C", "C", "C", "C", "C", "C", "C", "C", "C", "C", "C", "C", "C", "C", "C", "C", "C", "C", "C", "C", "C", "C", "C", "C", "C", "C", "C", "C", "C", "C", "C", "C", "C", "C", "C", "C", "C", "C", "C", "C", "C", "C", "C", "C", "C", "C", "N", "N", "N", "N", "V", "V", "V", "Pt", "V", "V", "V", "Pt", "V", "V", "V", "Pt", "V", "V", "V", "Pt"], "cartesian_positions_angstrom": [[0.004, 3.772, -11.188], [2.524, 3.77, -10.231], [3.842, 1.253, -9.638], [1.198, 1.253, -9.642], [0.005, 3.772, -8.968], [3.804, 2.479, -7.98], [3.809, 0.031, -7.981], [1.231, 2.478, -7.986], [1.239, 0.024, -7.989], [2.513, 2.527, -7.166], [2.521, 5.019, -7.164], [5.038, 2.485, -7.091], [5.044, 0.03, -7.088], [2.515, 3.771, -6.258], [2.526, 1.253, -6.252], [5.026, 3.771, -6.209], [5.043, 1.26, -6.193], [1.273, 1.257, -5.342], [3.765, 3.766, -5.342], [1.258, 3.775, -5.342], [3.776, 1.252, -5.342], [3.773, 2.507, -4.451], [3.768, -0.008, -4.457], [1.262, 5.034, -4.448], [1.266, 2.518, -4.451], [2.518, 2.518, -3.561], [2.518, 0.0, -3.561], [0.0, 2.518, -3.561], [0.0, 0.0, -3.561], [2.518, 3.777, -2.67], [2.518, 1.259, -2.67], [0.0, 3.777, -2.67], [0.0, 1.259, -2.67], [3.777, 1.259, -1.78], [3.777, 3.777, -1.78], [1.259, 1.259, -1.78], [1.259, 3.777, -1.78], [3.777, 2.518, -0.89], [3.777, 5.036, -0.89], [1.259, 2.518, -0.89], [1.259, 5.036, -0.89], [0.0, 0.0, 0.0], [0.0, 2.518, 0.0], [2.518, 0.0, 0.0], [2.518, 2.518, 0.0], [0.0, 1.259, 0.89], [0.0, 3.777, 0.89], [2.518, 1.259, 0.89], [2.518, 3.777, 0.89], [1.259, 3.777, 1.78], [1.259, 1.259, 1.78], [3.777, 3.777, 1.78], [3.777, 1.259, 1.78], [1.259, 0.0, 2.67], [1.259, 2.518, 2.67], [3.777, 0.0, 2.67], [3.777, 2.518, 2.67], [2.518, 2.518, 3.561], [2.518, 0.0, 3.561], [5.036, 2.518, 3.561], [5.036, 0.0, 3.561], [5.035, 1.26, 4.443], [-0.003, 3.78, 4.448], [2.519, 3.776, 4.455], [2.523, 1.254, 4.453], [3.787, 3.787, 5.342], [1.25, 3.788, 5.338], [1.252, 1.261, 5.333], [3.785, 1.266, 5.338], [1.256, 5.044, 6.232], [1.251, 2.524, 6.221], [3.787, 2.524, 6.22], [3.783, 0.01, 6.237], [2.516, 2.529, 7.075], [2.521, 5.051, 7.093], [5.035, 2.528, 7.142], [-0.001, 5.053, 7.141], [2.515, 1.302, 7.962], [2.519, 3.756, 7.966], [0.006, 1.258, 8.054], [0.004, 3.805, 8.05], [3.745, 1.314, 8.862], [3.751, 3.755, 8.864], [1.291, 3.758, 8.868], [1.292, 1.315, 8.87], [2.525, 0.015, 9.848], [3.712, 2.532, 10.525], [1.329, 2.532, 10.526], [0.006, 0.017, 11.111], [2.522, 0.016, 12.069], [0.004, 1.366, 13.2], [0.003, 3.705, 13.203], [2.522, 2.534, 13.106], [2.524, 0.016, 14.328], [3.778, 2.532, 15.491], [1.274, 2.533, 15.491], [0.008, 0.015, 15.49], [2.527, 0.017, 16.655], [0.005, 1.364, 17.779], [0.004, 3.708, 17.775], [2.523, 2.535, 17.881]]}, "structure_relaxed_in_r2scan": {"lattice_angstrom": [[5.035, 0.0, 0.0], [0.0, 5.035, 0.0], [-2.52, 1.27, 30.098]], "species": ["V", "Pt", "V", "V", "V", "N", "N", "N", "N", "C", "C", "C", "C", "C", "C", "C", "C", "C", "C", "C", "C", "C", "C", "C", "C", "C", "C", "C", "C", "C", "C", "C", "C", "C", "C", "C", "C", "C", "C", "C", "C", "C", "C", "C", "C", "C", "C", "C", "C", "C", "C", "C", "C", "C", "C", "C", "C", "C", "C", "C", "C", "C", "C", "C", "C", "C", "C", "C", "C", "C", "C", "C", "C", "C", "C", "C", "C", "C", "C", "C", "C", "N", "N", "N", "N", "V", "V", "V", "Pt", "V", "V", "V", "Pt", "V", "V", "V", "Pt", "V", "V", "V", "Pt"], "cartesian_positions_angstrom": [[0.003, 3.769, -11.192], [2.52, 3.769, -10.254], [3.956, 1.25, -9.617], [1.086, 1.251, -9.616], [0.003, 3.768, -9.004], [3.811, 2.488, -7.98], [3.81, 0.012, -7.978], [1.231, 2.489, -7.978], [1.231, 0.012, -7.98], [2.523, 2.516, -7.165], [2.52, 5.019, -7.165], [5.037, 2.482, -7.081], [5.039, 0.019, -7.082], [2.52, 3.767, -6.26], [2.518, 1.249, -6.257], [5.035, 3.768, -6.21], [5.036, 1.25, -6.194], [1.266, 1.251, -5.335], [3.771, 3.77, -5.344], [1.266, 3.772, -5.347], [3.771, 1.253, -5.334], [3.769, 2.515, -4.45], [3.769, -0.01, -4.45], [1.266, 5.026, -4.45], [1.266, 2.514, -4.453], [2.518, 2.518, -3.561], [2.518, 0.0, -3.561], [0.0, 2.518, -3.561], [0.0, 0.0, -3.561], [2.518, 3.777, -2.67], [2.518, 1.259, -2.67], [0.0, 3.777, -2.67], [0.0, 1.259, -2.67], [3.777, 1.259, -1.78], [3.777, 3.777, -1.78], [1.259, 1.259, -1.78], [1.259, 3.777, -1.78], [3.777, 2.518, -0.89], [3.777, 5.036, -0.89], [1.259, 2.518, -0.89], [1.259, 5.036, -0.89], [0.0, 0.0, 0.0], [0.0, 2.518, 0.0], [2.518, 0.0, 0.0], [2.518, 2.518, 0.0], [0.0, 1.259, 0.89], [0.0, 3.777, 0.89], [2.518, 1.259, 0.89], [2.518, 3.777, 0.89], [1.259, 3.777, 1.78], [1.259, 1.259, 1.78], [3.777, 3.777, 1.78], [3.777, 1.259, 1.78], [1.259, 0.0, 2.67], [1.259, 2.518, 2.67], [3.777, 0.0, 2.67], [3.777, 2.518, 2.67], [2.518, 2.518, 3.561], [2.518, 0.0, 3.561], [5.036, 2.518, 3.561], [5.036, 0.0, 3.561], [5.04, 1.258, 4.449], [0.007, 3.777, 4.448], [2.516, 3.777, 4.451], [2.517, 1.259, 4.452], [3.785, 3.773, 5.332], [1.256, 3.773, 5.345], [1.255, 1.256, 5.346], [3.784, 1.257, 5.338], [1.257, 5.032, 6.236], [1.25, 2.515, 6.235], [3.783, 2.517, 6.225], [3.787, -0.005, 6.227], [2.52, 2.519, 7.085], [2.525, 5.04, 7.099], [5.03, 2.516, 7.151], [0.002, 5.033, 7.146], [2.517, 1.289, 7.972], [2.515, 3.752, 7.969], [-0.0, 1.248, 8.055], [-0.001, 3.784, 8.057], [3.745, 1.282, 8.87], [3.742, 3.754, 8.869], [1.29, 3.755, 8.871], [1.289, 1.282, 8.871], [2.518, 0.001, 9.895], [3.599, 2.519, 10.508], [1.435, 2.519, 10.508], [-0.0, 0.001, 11.146], [2.517, 0.002, 12.083], [0.0, 1.35, 13.201], [0.0, 3.69, 13.201], [2.518, 2.52, 13.157], [2.518, 0.002, 14.387], [3.792, 2.521, 15.496], [1.245, 2.521, 15.496], [0.0, 0.003, 15.496], [2.518, 0.004, 16.604], [0.001, 1.352, 17.79], [0.001, 3.692, 17.791], [2.519, 2.522, 17.835]]}}], "notes_on_the_results": {"notes": ["the search could add or remove atoms at the chemical potentials given, as if from a reservoir, and the interface energy includes what that gained; had the two crystals been their only source, with pure elements left over, the same cells would give 1.92 J/m², or less if those elements reacted in turn"]}, "run_times": ["structure search with the learned potential PET-MAD (101 atoms): 1,348 s on 16 vCPUs (AMD EPYC).", "r²SCAN relaxation in our DFT code (101 atoms): 280 s on 16 vCPUs (Intel Xeon).", "r²SCAN single point in our DFT code (101 atoms): 275 s on 16 vCPUs (Intel Xeon)."]}